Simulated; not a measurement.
{"formula": "Ba4Sn3O10", "space_group": "Cmce", "property": "effective masses", "method": {"name": "r²SCAN without spin–orbit coupling or phonons, as the bare bands' conductivity masses, averaged over each edge's carriers at 300 K", "program": "The DFT code and BoltzTraP2 26.3.1", "known_error": "We have no test on bands as narrow as its holes', whose masses depend strongly on the functional, and whose real carriers often hop as small polarons, while in our tests the electrons' masses of 12 semiconductors were 8% off HSE06's."}, "notes": ["A carrier's mass is the harmonic mean over directions.", "The distance to the next band is the least at one k-point, among the states within 0.1 eV of the edge.", "Coordinates of k are in the reciprocal axes of the conventional cell.", "The remaining notes are on the crystal's structure and ground state.", "The gap in r²SCAN is typically 20 to 30% too narrow, by our tests."], "caution": "The crystal's structure or ground state is in some doubt; see the notes after the results.", "values": {"electron_mass_mₑ": 0.41, "electron_masses_by_direction_mₑ": {"along c": 0.37, "along a": 0.4, "along b": 0.46}, "electron_density_of_states_mass_mₑ": 0.4, "effective_density_of_conduction_states_at_300_K_per_cm3": 6.4e+18, "conduction_bottom_at": "Γ", "distance_to_the_next_conduction_band_eV": 0.76, "hole_mass_mₑ": 4.7, "hole_masses_by_direction_mₑ": {"along b": 3.0, "along a": 5.5, "along c": 7.9}, "hole_density_of_states_mass_mₑ": 7.9, "effective_density_of_valence_states_at_300_K_per_cm3": 5.6e+20, "valence_top_at": "near k = (0.52, 0, 0)", "distance_to_the_next_valence_band_eV": 0.0}, "structure": {"cell": {"a": 5.983, "b": 13.424, "c": 13.841}, "sites": [["Ba", "8f", 0, 0.032, 0.3573], ["Ba", "8f", 0, 0.2357, 0.114], ["Sn", "4a", 0, 0, 0], ["Sn", "8f", 0, 0.1353, 0.8452], ["O", "8e", 0.25, 0.3858, 0.25], ["O", "8f", 0, 0.0315, 0.1456], ["O", "8f", 0, 0.2181, 0.3362], ["O", "16g", 0.2271, 0.1116, 0.9622]], "relaxed_in": "r²SCAN", "starting_structure": "a calculated one from the Materials Project"}, "ground_state": {"method": "r²SCAN", "program": "dft", "energy_above_hull_meV_per_atom": 80, "magnetic_order": "none"}, "notes_on_the_results": {"notes": ["The remaining notes are on the crystal's structure and ground state.", "The crystal lies 80 meV per atom above another structure of this formula, one from the Materials Project in space group I4/mmm."]}, "run_times": {"this_property": ["r²SCAN single point with band energies, 5 runs (34 atoms, 16 k-points): from 10 s (bands at 28 k-points) to 97 s (bands at 320 k-points) on 16 vCPUs, summing to 5.4 min.", "r²SCAN single point with band energies, 2 runs (34 atoms, 16 k-points): 18 s (bands at 1 k-point) and 22 s (bands at 5 k-points) on 4 vCPUs (AMD EPYC).", "BoltzTraP2, band interpolation and Boltzmann transport (34 atoms, 16 bands, 451 irreducible k-points): 22 s on 4 vCPUs (AMD EPYC).", "Together these used 91 vCPU-minutes."]}}